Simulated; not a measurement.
{"formula": "Li2B4O7", "space_group": "I4_1cd", "property": "spin–orbit splittings at the band edges", "method": {"name": "r²SCAN with spin–orbit coupling", "program": "dft", "known_error": "In our tests on 11 semiconductors with no atom heavier than tellurium, r²SCAN's split-off energies were typically 5% under the measured ones (in Carrier and Wei, arXiv:cond-mat/0403409), while its gaps are usually too narrow, and its spin splittings have had only one test against measurement (Sakano et al., arXiv:1205.3005)."}, "notes": ["The bands, and so the gap, were made self-consistent with spin–orbit coupling, with no atom moved.", "Coordinates of k are in the reciprocal axes of the conventional cell.", "The remaining notes are on the crystal's structure and ground state.", "The gap in r²SCAN is typically 20 to 30% too narrow, by our tests."], "caution": "The crystal's structure or ground state is in some doubt; see the notes after the results.", "values": {"r²SCAN_gap_without_the_coupling_eV": 6.58, "r²SCAN_gap_with_the_coupling_eV": 6.58, "valence_top_at": "zone-boundary point k = (0, 0, 1)", "conduction_bottom_at": "Γ", "valence_spin_splitting_meV": 0, "conduction_spin_splitting_meV": 0, "conduction_spin_splitting_coefficient_α_eV_Å": "under 0.05"}, "measured": ["Measured: optical gap 7.3 eV (absorption edge)."], "structure": {"cell": {"a": 9.443, "c": 10.471}, "sites": [["Li", "16b", 0.1569, 0.1727, 0], ["B", "16b", 0.0521, 0.1128, 0.7409], ["B", "16b", 0.0853, 0.3317, 0.6093], ["O", "8a", 0, 0, 0.1613], ["O", "16b", 0.058, 0.3438, 0.089], ["O", "16b", 0.0689, 0.1778, 0.3134], ["O", "16b", 0.1362, 0.2193, 0.6753]], "relaxed_in": "r²SCAN", "starting_structure": "a measured one from the Crystallography Open Database"}, "ground_state": {"method": "r²SCAN", "program": "dft", "energy_above_hull_meV_per_atom": 1, "magnetic_order": "none"}, "notes_on_the_results": {"notes": ["Without the coupling, neither edge is a threefold level that lies clear of the other bands, so no split-off energy is given.", "Spins at the valence edge: the band's two branches lie within 1 meV of each other. At the zone-boundary point k = (0, 0, 1) the level is fourfold, or nearly, so no one linear coefficient describes it.", "Spins at the conduction edge: the band's two branches lie within 1 meV of each other. Near Γ they have no splitting that is linear in k, or one with a coefficient under 0.05 eV Å.", "The remaining notes are on the crystal's structure and ground state.", "Learned potentials relaxed some other structures of this formula and put them higher, and DFT didn't calculate them, so one may still be lower."]}, "run_times": {"this_property": ["r²SCAN+SOC single point with band energies (52 atoms, 3×3×3 k-mesh, with a search for the band edges over many further k-points): 95 s on 16 vCPUs (AMD EPYC)."]}}